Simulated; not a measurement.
{"material": "amorphous SiO₂/largely crystalline HfO₂ with an oxide layer of 75% Po and 25% Lu", "family": "dipole layers between amorphous silica and largely crystalline hafnia", "design": {"dopant": "Lu", "codopant": "Po", "share": 75}, "added_cations_1e14_per_cm2": {"Lu": 1.81, "Po": 5.44}, "method": "Learned potentials made this structure. NEP89 quenched the two films, and PET-MAD relaxed them, and then, with every mass set to 25 u, melted the middle of the stack at 5000 K, held it at 3200 K for 4.5 ps, cooled it to 1400 K in 9 ps and then to 100 K, and relaxed it. r²SCAN at 500 eV (PAW, Γ point, dipole correction) then relaxed it for up to 12 steps, towards 0.12 eV/Å. Atoms tagged 0 stayed where the potentials put them, and those tagged 2 moved as one body. The undoped stacks' and crystalline oxides' values were calculated beforehand in the DFT code, with the same PAW files. A threshold shift is the vacuum step of a blank, which is the same stack with a layer of HfO₂, less this stack's.", "check_against_measurements": "This method missed its check: for six elements, differences between mean shifts were 0.32 V off, where 0.25 was allowed and predicting no change gives 0.44. That supports a large change's direction, and not its size. The other quantities are unchecked. No measured shift was compared for Lu. No measured shift was compared for Po.", "limits": "There is no silicon channel, gate metal or fixed charge, and the layer was put at the interface by hand. The potentials have no explicit long-range electrostatics. PET-MAD's energies favour large dipoles more than r²SCAN's do, so it probably exaggerates differences between layers. The slab's free faces can set its gap. The melt's height is fixed by an assumed volume for each oxide, which the added thickness mostly repeats.", "note": "This is one small glass. Its step scatters from glass to glass by 0.6 to 1.2 V, depending on the layer, so only the mean of many is a prediction. A state's shares are as the DFT code divides it among the atoms, and another division would give other shares.", "zero_of_the_shifts": "The blank only adds HfO₂ to HfO₂, which should shift nothing, yet its vacuum step lies 0.26 ± 0.05 V from that of the stack with no layer, for an unknown cause. So the zero of these shifts is unsure by about that much, and those from the blank were mostly more negative than the measured ones.", "threshold_shift_of_all_cells_V": {"mean": -0.796, "standard_error": 0.071, "cells": 125, "mean_from_the_stack_with_no_layer": -0.527}, "r2SCAN": {"vacuum_step_hafnia_less_silica_eV": -0.523, "slab_gap_eV": 3.173, "highest_filled_state_shares": {"O": 0.95, "Si": 0.0, "Hf": 0.05, "Po": 0.0, "Lu": 0.0}, "lowest_empty_state_shares": {"O": 0.46, "Si": 0.0, "Hf": 0.07, "Po": 0.45, "Lu": 0.01}, "threshold_shift_V": -1.07, "largest_force_left_eV_per_angstrom": 0.223, "dopants": {"Lu": {"effective_coordination_number": 6.53, "oxygen_bond_angstrom": 2.298, "share_of_its_oxygens_on_Si": 0.29, "share_of_its_oxygens_on_Hf": 0.5}, "Po": {"effective_coordination_number": 3.49, "oxygen_bond_angstrom": 2.048, "share_of_its_oxygens_on_Si": 0.25, "share_of_its_oxygens_on_Hf": 0.45}}, "Si_O_Si_bridges": 42, "oxygens_on_one_Si": 12, "O_O_bonds": 0}, "structure_from_the_learned_potentials": {"cell_angstrom": [10.5, 10.5, 30.0], "elements": "O O O Si O O Si O O Si Si Si O O Si Si O Si O Si O Si Si Si O O Si O Si O O O Si Si O O Si O O Si O O Si O O O O O O O O O O Si O Si Si O O Si O O O O O O O O Si O O O O O O O Hf Hf Hf Hf Hf Hf O Hf O Hf O O O O Hf O Hf O O O Hf O O Hf O O O O O O Hf Hf O O O O Hf Hf O O O O O O O O O O Hf O O O O O Hf Hf Hf Hf O Hf O Hf O O O O O Hf O O O Po Po O O O Po O O O O O Po Lu O Po O O Po Lu O", "tags": "10010000100000111011110111110010001010000100001011110011000110000111010121122221211111121222112222112211111121212121211121222121221122221212122111111111111111111111111", "positions_angstrom": [[2.158, 7.734, 14.803], [1.394, 6.51, 7.744], [8.62, 4.161, 5.487], [10.002, 7.435, 11.377], [8.257, 10.079, 9.027], [5.277, 7.773, 5.959], [3.845, 8.242, 6.527], [9.301, 0.424, 6.925], [4.877, 8.753, 10.098], [4.896, 7.31, 9.238], [1.675, 0.043, 9.113], [8.517, 4.153, 8.615], [9.757, 8.275, 7.658], [2.667, 0.768, 8.076], [8.262, 10.027, 10.674], [7.36, 2.215, 11.249], [6.269, 1.638, 12.309], [6.628, 7.547, 6.813], [4.604, 6.179, 10.338], [3.704, 9.325, 11.084], [4.022, 2.358, 10.227], [9.147, 4.673, 11.365], [4.367, 3.67, 6.53], [4.414, 9.081, 17.051], [8.541, 1.086, 11.096], [9.019, 6.227, 11.88], [5.988, 0.59, 15.642], [9.333, 8.919, 11.191], [2.022, 5.938, 6.362], [6.277, 7.185, 8.38], [7.969, 3.965, 16.261], [3.202, 4.806, 6.395], [3.911, 0.792, 7.065], [8.727, 9.536, 7.576], [6.58, 2.484, 9.843], [3.847, 7.892, 8.131], [0.844, 8.18, 13.969], [3.892, 2.138, 6.107], [4.679, 3.568, 8.119], [0.535, 7.675, 8.465], [0.061, 2.708, 6.656], [4.56, 1.291, 18.864], [7.195, 4.681, 6.158], [7.486, 8.92, 6.745], [1.434, 8.998, 8.709], [0.747, 5.16, 5.645], [0.09, 4.006, 11.387], [3.81, 9.864, 6.284], [0.106, 7.066, 9.914], [4.461, 10.139, 12.283], [8.04, 3.541, 11.936], [4.616, 4.175, 18.648], [7.202, 4.192, 7.695], [10.064, 4.243, 6.307], [0.037, 10.039, 16.518], [3.706, 6.441, 11.752], [5.148, 2.332, 9.048], [7.341, 6.294, 6.096], [0.371, 0.977, 8.912], [5.991, 0.045, 12.604], [2.515, 10.332, 10.507], [2.702, 7.331, 5.772], [9.688, 4.899, 7.758], [8.979, 2.593, 8.732], [5.714, 4.137, 5.68], [10.146, 7.966, 15.06], [2.598, 5.264, 11.591], [8.377, 4.929, 9.957], [9.943, 1.676, 7.78], [4.437, 6.364, 13.177], [5.21, 1.019, 8.061], [0.799, 9.819, 13.698], [9.906, 0.847, 24.513], [9.682, 7.186, 20.402], [9.756, 1.978, 20.096], [1.156, 3.24, 22.497], [2.909, 4.657, 22.978], [1.156, 1.995, 24.085], [8.162, 7.239, 24.088], [7.965, 3.22, 20.337], [6.408, 4.658, 22.978], [9.978, 5.64, 19.151], [2.89, 9.246, 17.614], [8.171, 8.562, 20.459], [1.081, 4.391, 18.82], [2.789, 0.372, 19.123], [6.418, 9.76, 20.818], [8.168, 8.489, 22.505], [9.646, 6.819, 17.43], [1.158, 5.768, 22.698], [9.909, 9.904, 22.991], [1.16, 8.489, 22.505], [1.154, 3.014, 20.342], [6.703, 7.232, 20.243], [9.912, 8.536, 24.467], [2.908, 8.538, 24.461], [8.157, 1.992, 24.083], [2.906, 3.29, 24.453], [2.598, 4.781, 14.514], [6.514, 4.309, 17.582], [9.907, 3.288, 24.458], [4.657, 0.519, 22.694], [10.141, 1.87, 14.76], [9.94, 4.4, 20.868], [6.429, 1.787, 20.637], [2.842, 1.813, 20.633], [5.031, 8.181, 20.352], [2.923, 5.445, 18.811], [4.659, 5.772, 22.69], [6.769, 6.286, 17.459], [6.405, 3.289, 24.449], [6.308, 4.301, 20.889], [2.906, 9.906, 22.987], [6.475, 0.575, 18.931], [2.912, 6.095, 24.506], [7.662, 6.521, 14.735], [8.16, 0.516, 22.699], [2.838, 9.497, 20.67], [2.657, 2.285, 15.19], [2.877, 4.348, 20.757], [2.907, 0.849, 24.509], [3.748, 6.857, 19.842], [1.155, 0.517, 22.7], [4.655, 3.245, 22.494], [6.407, 9.906, 22.986], [4.611, 10.409, 16.148], [6.409, 6.095, 24.505], [2.204, 2.609, 12.417], [8.163, 3.24, 22.497], [8.16, 5.768, 22.694], [3.732, 6.358, 15.175], [4.682, 2.951, 20.369], [4.656, 1.995, 24.079], [4.66, 7.242, 24.084], [9.908, 6.094, 24.51], [9.909, 4.655, 22.982], [4.804, 7.811, 16.164], [1.159, 7.24, 24.089], [1.253, 6.98, 19.027], [6.41, 8.537, 24.458], [7.149, 2.491, 18.454], [4.658, 8.494, 22.502], [6.405, 0.849, 24.507], [0.947, 8.43, 20.419], [2.678, 6.227, 16.973], [8.227, 4.678, 18.895], [3.037, 7.932, 11.604], [2.184, 3.484, 10.678], [7.791, 4.505, 14.374], [0.75, 9.748, 18.867], [7.074, 0.301, 16.795], [9.726, 4.575, 14.041], [4.175, 3.248, 14.425], [8.285, 9.918, 18.933], [6.946, 9.696, 11.583], [9.928, 9.636, 20.994], [5.751, 2.178, 15.46], [1.372, 1.702, 18.6], [9.653, 10.476, 14.73], [1.172, 7.948, 16.952], [0.613, 7.484, 12.538], [9.948, 0.782, 18.275], [5.279, 9.205, 18.492], [5.044, 4.732, 15.765], [7.961, 7.521, 16.45], [1.001, 3.35, 14.049], [6.386, 10.375, 14.18]]}, "structure_after_r2SCAN": {"cell_angstrom": [10.5, 10.5, 30.0], "elements": "O O O Si O O Si O O Si Si Si O O Si Si O Si O Si O Si Si Si O O Si O Si O O O Si Si O O Si O O Si O O Si O O O O O O O O O O Si O Si Si O O Si O O O O O O O O Si O O O O O O O Hf Hf Hf Hf Hf Hf O Hf O Hf O O O O Hf O Hf O O O Hf O O Hf O O O O O O Hf Hf O O O O Hf Hf O O O O O O O O O O Hf O O O O O Hf Hf Hf Hf O Hf O Hf O O O O O Hf O O O Po Po O O O Po O O O O O Po Lu O Po O O Po Lu O", "tags": "10010000100000111011110111110010001010000100001011110011000110000111010121122221211111121222112222112211111121212121211121222121221122221212122111111111111111111111111", "positions_angstrom": [[2.023, 7.876, 14.657], [1.394, 6.51, 7.744], [8.62, 4.161, 5.487], [9.921, 7.431, 11.318], [8.257, 10.079, 9.027], [5.277, 7.773, 5.959], [3.845, 8.242, 6.527], [9.301, 0.424, 6.925], [4.863, 8.757, 10.086], [4.896, 7.31, 9.238], [1.675, 0.043, 9.113], [8.517, 4.153, 8.615], [9.757, 8.275, 7.658], [2.667, 0.768, 8.076], [8.211, 10.03, 10.668], [7.282, 2.196, 11.262], [6.156, 1.598, 12.266], [6.628, 7.547, 6.813], [4.637, 6.167, 10.319], [3.652, 9.276, 11.05], [3.994, 2.391, 10.219], [9.041, 4.672, 11.522], [4.367, 3.67, 6.53], [3.884, 9.09, 16.855], [8.482, 1.085, 11.119], [8.888, 6.289, 11.833], [5.589, 0.584, 15.53], [9.281, 8.931, 11.17], [2.022, 5.938, 6.362], [6.277, 7.185, 8.38], [7.431, 4.028, 16.093], [3.202, 4.806, 6.395], [3.911, 0.792, 7.065], [8.727, 9.536, 7.576], [6.565, 2.471, 9.826], [3.847, 7.892, 8.131], [0.7, 8.247, 13.831], [3.892, 2.138, 6.107], [4.679, 3.568, 8.119], [0.535, 7.675, 8.465], [0.061, 2.708, 6.656], [3.933, 1.22, 18.702], [7.195, 4.681, 6.158], [7.486, 8.92, 6.745], [1.434, 8.998, 8.709], [0.747, 5.16, 5.645], [-0.009, 3.988, 11.594], [3.81, 9.864, 6.284], [0.045, 7.047, 9.871], [4.368, 10.083, 12.265], [7.86, 3.543, 11.955], [3.972, 4.108, 18.464], [7.202, 4.192, 7.695], [10.064, 4.243, 6.307], [-0.509, 10.119, 16.291], [3.63, 6.361, 11.657], [5.148, 2.332, 9.048], [7.341, 6.294, 6.096], [0.371, 0.977, 8.912], [5.888, 0.012, 12.572], [2.492, 10.337, 10.507], [2.702, 7.331, 5.772], [9.688, 4.899, 7.758], [8.979, 2.593, 8.732], [5.714, 4.137, 5.68], [9.986, 7.961, 14.86], [2.538, 5.202, 11.304], [8.434, 4.85, 10.001], [9.943, 1.676, 7.78], [4.258, 6.218, 13.115], [5.21, 1.019, 8.061], [0.594, 9.874, 13.519], [9.243, 0.787, 24.329], [9.057, 7.098, 20.25], [9.064, 1.9, 19.902], [0.494, 3.18, 22.313], [2.246, 4.597, 22.795], [0.493, 1.935, 23.901], [7.499, 7.179, 23.904], [7.335, 3.185, 20.171], [5.745, 4.598, 22.794], [9.35, 5.592, 18.95], [2.345, 9.27, 17.359], [7.521, 8.441, 20.304], [0.432, 4.311, 18.6], [2.146, 0.33, 18.951], [5.784, 9.703, 20.639], [7.505, 8.429, 22.322], [8.929, 6.934, 17.33], [0.495, 5.708, 22.514], [9.246, 9.844, 22.807], [0.497, 8.429, 22.321], [0.484, 2.954, 20.147], [6.017, 7.17, 20.119], [9.249, 8.476, 24.284], [2.245, 8.478, 24.277], [7.495, 1.932, 23.899], [2.243, 3.23, 24.27], [2.168, 4.851, 14.266], [5.902, 4.233, 17.42], [9.244, 3.228, 24.275], [3.994, 0.459, 22.51], [9.705, 1.847, 14.38], [9.31, 4.346, 20.669], [5.795, 1.736, 20.488], [2.188, 1.76, 20.443], [4.362, 8.138, 20.193], [2.288, 5.379, 18.627], [3.996, 5.712, 22.506], [6.076, 6.245, 17.442], [5.742, 3.229, 24.265], [5.651, 4.25, 20.691], [2.243, 9.846, 22.803], [5.84, 0.506, 18.823], [2.25, 6.035, 24.323], [7.201, 6.687, 14.722], [7.497, 0.456, 22.515], [2.186, 9.435, 20.47], [2.157, 2.387, 15.18], [2.205, 4.3, 20.556], [2.244, 0.789, 24.326], [3.116, 6.805, 19.64], [0.492, 0.457, 22.516], [3.992, 3.186, 22.311], [5.744, 9.847, 22.803], [4.181, 10.379, 15.923], [5.746, 6.036, 24.322], [2.117, 2.558, 12.412], [7.5, 3.18, 22.313], [7.497, 5.709, 22.511], [3.307, 6.332, 15.072], [4.05, 2.903, 20.189], [3.993, 1.935, 23.895], [3.998, 7.182, 23.901], [9.245, 6.034, 24.327], [9.246, 4.595, 22.799], [4.419, 7.801, 16.059], [0.496, 7.18, 23.905], [0.632, 6.888, 18.842], [5.747, 8.478, 24.275], [6.489, 2.455, 18.307], [3.996, 8.434, 22.319], [5.742, 0.789, 24.323], [0.299, 8.345, 20.245], [2.146, 6.21, 16.788], [7.619, 4.616, 18.712], [2.98, 7.864, 11.49], [2.124, 3.35, 10.65], [7.291, 4.694, 14.265], [0.128, 9.589, 18.631], [6.588, 0.295, 16.746], [9.219, 4.656, 13.853], [3.678, 3.226, 14.317], [7.643, 9.741, 18.748], [6.891, 9.688, 11.575], [9.288, 9.576, 20.788], [5.317, 2.142, 15.256], [0.672, 1.591, 18.449], [9.354, 10.432, 14.411], [0.605, 7.955, 16.8], [0.576, 7.478, 12.42], [9.275, 0.629, 18.132], [4.683, 9.177, 18.328], [4.567, 4.683, 15.67], [7.148, 7.582, 16.518], [0.538, 3.423, 13.833], [6.199, 10.332, 14.156]]}, "run_times": ["melt and quench of 2 cells with the learned potential PET-MAD, 64 runs (167 atoms): 2,198 to 5,566 s each on 4 vCPUs (AMD EPYC, Intel Xeon).", "r²SCAN relaxation, 126 runs (167 atoms): 464 to 2,508 s each on 16 vCPUs (AMD EPYC, Intel Xeon).", "HSE06 single point, 4 runs (167 atoms): 649 to 1,400 s each on 16 vCPUs (AMD EPYC, Intel Xeon)."]}